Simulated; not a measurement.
{"formula": "CaCl2", "space_group": "Pnnm", "property": "lattice thermal conductivity", "of": {"temperature_K": 300}, "method": {"name": "the phonons' Boltzmann equation with three-phonon, four-phonon and isotope scattering, and wave-like tunnelling between branches, on forces from r²SCAN+rVV10", "program": "The DFT code, phono3py 4.13 and FourPhonon 1.3, with our own scripts for the force constants", "known_error": "In our test of r²SCAN near 300 K on 44 crystals that are bonded in three dimensions, it lay typically 13% above single crystals' measured values and 50% above polycrystals', and one in ten was off by a factor of 2."}, "notes": ["The conductivity is a mean over directions, for the perfect lattice as it is at 0 K, whether or not that survives to this temperature.", "The force constants were fitted to the forces in 156 randomly displaced supercells, with Born charges found by perturbation theory with r²SCAN.", "The strongest bonds set the cubic forces' share, which says little of a loosely held atom.", "The carriers' medians are weighted by the heat that each mode carries, and that of the free path needn't be the product of the other two. These medians follow whichever modes still carry the heat, so more scattering can raise them.", "Branches are counted from the lowest at each wavevector.", "The phonons' mesh has 2,057 wavevectors, and a listed mode's share of the heat is that of all its equivalent wavevectors together. The modes nearest Γ also stand for the longer waves that the mesh misses, so their shares, and those of the lowest frequencies, depend on the mesh. The four-phonon rates are sampled at random, so the lifetime and share of a mode that is scattered mostly that way can be far off.", "Tunnelling between branches is in the conductivity, and is left out of the shares of the heat and of the medians.", "Wavevectors q are in the reciprocal axes of the conventional cell.", "The remaining notes are on the crystal's structure and ground state.", "A real form can lie above another if it is made at high pressure or temperature. DFT can also misrank two forms, as r²SCAN puts rutile above anatase, and hcp Co above bcc.", "The gap of a halide in r²SCAN+rVV10 is typically 25 to 35% too narrow, by our tests."], "caution": "The crystal's structure or ground state is in some doubt; see the notes after the results.", "structure": {"cell": {"a": 6.16, "b": 6.463, "c": 4.124}, "sites": [["Ca", "2a", 0, 0, 0], ["Cl", "4g", 0.2628, 0.3402, 0]], "relaxed_in": "r²SCAN+rVV10", "starting_structure": "a measured one from the Crystallography Open Database"}, "values": {"conductivity_W_per_m_K": 2.5, "conductivity_by_axis_W_per_m_K": {"a": 2.2, "b": 2.6, "c": 2.8}, "isotopically_pure_conductivity_W_per_m_K": 2.6, "conductivity_in_100_nm_grains_W_per_m_K": 2.2, "conductivity_by_axis_within_one_100_nm_grain_W_per_m_K": {"a": 2.0, "b": 2.3, "c": 2.4}, "frequency_below_which_heat_is_carried_in_100_nm_grains_cm-1": {"50%": 79, "90%": 210}, "percent_of_heat_by_the_lowest_three_branches_in_100_nm_grains": 43, "lattice_thermal_diffusivity_mm2_per_s": 1.8, "isochoric_heat_capacity_MJ_per_m3_K": 1.43, "heat_carriers": {"median_free_path_nm": 5.9, "median_speed_km_per_s": 2.2, "median_lifetime_ps": 2.9, "percent_of_heat_capacity_that_carries_half_the_heat": 6.6}, "frequency_below_which_heat_is_carried_cm-1": {"50%": 70, "90%": 206}, "percent_of_heat_by_frequency_cm-1": {"0 to 25": 16, "25 to 50": 21, "50 to 75": 16, "75 to 100": 13, "100 to 125": 10, "125 to 150": 4, "150 to 175": 3, "175 to 200": 5, "200 to 225": 6, "225 to 250": 2, "over 250": 4}, "percent_of_heat_by_branch": {"1": 23, "2": 19, "3": 7, "4": 6, "5": 7, "6": 4, "7 to 18": 34}, "modes_that_carry_the_most_heat": [{"branch": 2, "at": "q = (1/11, 1/11, 1/17)", "equivalent_wavevectors": 8, "frequency_cm-1": 23, "speed_km_per_s": 2.9, "lifetime_ps": 27, "percent_of_heat": 1.4}, {"branch": 2, "at": "q = (0, 0, 1/17)", "equivalent_wavevectors": 2, "frequency_cm-1": 11, "speed_km_per_s": 2.4, "lifetime_ps": 87, "percent_of_heat": 1.0}, {"branch": 1, "at": "q = (0, 1/11, 1/17)", "equivalent_wavevectors": 4, "frequency_cm-1": 16, "speed_km_per_s": 2.3, "lifetime_ps": 52, "percent_of_heat": 0.9}, {"branch": 1, "at": "q = (0, 1/11, 0)", "equivalent_wavevectors": 2, "frequency_cm-1": 11, "speed_km_per_s": 2.4, "lifetime_ps": 84, "percent_of_heat": 0.9}, {"branch": 1, "at": "q = (1/11, 0, 1/17)", "equivalent_wavevectors": 4, "frequency_cm-1": 17, "speed_km_per_s": 2.4, "lifetime_ps": 38, "percent_of_heat": 0.8}, {"branch": 1, "at": "q = (0, 0, 1/17)", "equivalent_wavevectors": 2, "frequency_cm-1": 10, "speed_km_per_s": 2.2, "lifetime_ps": 80, "percent_of_heat": 0.7}, {"branch": 1, "at": "q = (1/11, 0, 0)", "equivalent_wavevectors": 2, "frequency_cm-1": 10, "speed_km_per_s": 2.1, "lifetime_ps": 78, "percent_of_heat": 0.7}, {"branch": 2, "at": "q = (1/11, 1/11, 0)", "equivalent_wavevectors": 4, "frequency_cm-1": 15, "speed_km_per_s": 2.2, "lifetime_ps": 43, "percent_of_heat": 0.7}], "heat_capacity_weighted_anharmonic_linewidth_percent_of_frequency": 3.2, "cubic_forces_at_classical_thermal_displacements_percent_of_harmonic": 25, "four_phonon_percent_of_heat_carrying_phonons_scattering": 22, "tunnelling_percent_of_conductivity": 9}, "measured": ["Measured: thermal conductivity 4 W/(m K).", "Measured: thermal conductivity 0.04 W/(cm K)."], "ground_state": {"method": "r²SCAN+rVV10", "program": "dft", "energy_above_hull_meV_per_atom": 10, "magnetic_order": "none"}, "notes_on_the_results": {"notes": ["The conductivity would be 30% higher without four-phonon scattering, and 1% lower in the relaxation-time approximation.", "Our own correction for the longest sound waves, which phono3py's mesh samples poorly, gives 5% of the conductivity.", "The grains' walls are taken to scatter every phonon. The conductivity in grains includes 0.23 W/(m K) of tunnelling, which was calculated again with the walls' scattering added to the modes' widths. The values by axis within one grain include tunnelling.", "Tunnelling isn't calculated again for the mean values without four-phonon scattering and with one isotope of each element, but is held at 0.22 W/(m K).", "By the fitted force constants, the lowest optical mode at Γ is 59 cm⁻¹, with 100% of its kinetic energy on Cl; and the lowest mode of the waves that double the cell, at q = (1/2, 1/2, 0), is 45 cm⁻¹, with 53% of its kinetic energy on Ca and 47% on Cl. A mode can be low because its atoms are heavy, so these shares needn't show which atom is held most loosely.", "A separate calculation of its harmonic spectrum, by frozen waves, found no imaginary mode at its own wavevectors.", "The remaining notes are on the crystal's structure and ground state.", "The crystal lies 10 meV per atom above another structure of this formula, one built by analogy in space group Pbca."]}, "run_times": {"this_property": ["Drawing of randomly displaced supercells: 1 s on 4 vCPUs (AMD EPYC).", "r²SCAN+rVV10 single point, 140 runs: from 7 s (18 atoms, 4 k-points) to 21 s (30 atoms, 6 k-points) on 4 vCPUs (AMD EPYC), summing to 27 min.", "r²SCAN+rVV10 single point, 20 runs (30 atoms): from 4 s to 9 s (both of those: 2×2×2 k-mesh) on 16 vCPUs (AMD EPYC), summing to 2.4 min.", "r²SCAN DFPT permittivity and Born charges with their ground state (6 atoms, 54 k-points, further k-points of its own for the field's response): 19 s on 4 vCPUs (AMD EPYC).", "phono3py and FourPhonon, phonon Boltzmann transport with three-phonon scattering and randomly sampled four-phonon processes, after a fit of force constants to given forces (6 atoms, 2,057 three-phonon q-points): 3.2 min on 16 vCPUs (AMD EPYC).", "Together these used 3.3 vCPU-hours."]}}